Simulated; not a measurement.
{"formula": "KBaAuS2", "space_group": "P2/c", "property": "effective masses", "method": {"name": "r²SCAN+rVV10 without spin–orbit coupling or phonons, as the bare bands' conductivity masses, averaged over each edge's carriers at 300 K", "program": "The DFT code and BoltzTraP2 26.3.1", "known_error": "In our tests against HSE06 with spin–orbit coupling, r²SCAN's mean masses were 8% off for the electrons of 12 semiconductors and 13% off for the holes of nine, which were mostly too light."}, "notes": ["A carrier's mass is the harmonic mean over directions.", "The distance to the next band is the least at one k-point, among the states within 0.1 eV of the edge.", "Spin–orbit coupling on its heavy atoms can change the masses markedly.", "Coordinates of k are in the reciprocal axes of the conventional cell.", "The remaining notes are on the crystal's structure and ground state.", "The gap in r²SCAN+rVV10 is typically 20 to 30% too narrow, by our tests.", "With spin–orbit coupling a gap in r²SCAN+rVV10 is usually too narrow, so it needn't be nearer the real one than the gap without."], "structure": {"cell": {"a": 7.278, "b": 4.94, "c": 8.404, "beta": 104.05}, "sites": [["K", "2e", 0, 0.4706, 0.25], ["Ba", "2f", 0.5, 0.7687, 0.25], ["Au", "2a", 0, 0, 0], ["S", "4g", 0.2797, 0.247, 0.0415]], "relaxed_in": "r²SCAN+rVV10", "starting_structure": "a calculated one from the Alexandria database"}, "values": {"electron_mass_mₑ": 0.58, "electron_masses_by_direction_mₑ": {"along [101]": 0.34, "along b": 0.65, "at 8° from [10−1]": 1.4}, "electron_density_of_states_mass_mₑ": 0.67, "effective_density_of_conduction_states_at_300_K_per_cm3": 1.4e+19, "conduction_bottom_at": "Γ", "distance_to_the_next_conduction_band_eV": 0.47, "hole_mass_mₑ": 1.4, "hole_masses_by_direction_mₑ": {"at 6° from a": 0.8, "along b": 1.6, "at 6° from the normal to the ab plane": 3.7}, "hole_density_of_states_mass_mₑ": 2.7, "effective_density_of_valence_states_at_300_K_per_cm3": 1.1e+20, "valence_top_at": "zone-boundary point k = (0.5, 0.5, 0)", "distance_to_the_next_valence_band_eV": 0.0}, "ground_state": {"method": "r²SCAN+rVV10", "program": "dft", "energy_above_hull_meV_per_atom": 44, "magnetic_order": "none"}, "run_times": {"this_property": ["r²SCAN+rVV10 single point with band energies, 6 runs (10 atoms, 36 k-points): from 6 s (bands at 56 k-points) to 19 s (bands at 288 k-points) on 16 vCPUs (Intel Xeon), summing to 72 s.", "BoltzTraP2, band interpolation and Boltzmann transport (10 atoms, 6 bands, 797 irreducible k-points): 22 s on 4 vCPUs (AMD EPYC).", "Together these used 21 vCPU-minutes."]}}